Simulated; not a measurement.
{"material": "amorphous Al₂Hf₂O₇ on monolayer MoTe₂", "family": "amorphous insulators on monolayer channels", "design": {"channel": "MoTe2", "host": "Al", "guest": "Hf", "share": 0.5, "nitrogen": 0}, "what": "one periodic stack of amorphous Al₂Hf₂O₇ and monolayer MoTe₂, with two interfaces", "formula": "Al28Hf28Mo12H8O102Te24", "method": "A stack is periodic, with one perfect trigonal prismatic sheet of 12 formula units between the two faces of a film of the insulator. The film was melted and quenched alone by the learned potential PET-MAD, with every mass set to 25 u, and four hydrogens on each face, which extra anions balance (two H₂O in an oxide). Restraints kept it within 21 Å, the anions apart, and each hydrogen on an anion near its face. That potential, with D3's dispersion, laid the sheet on the film and set the stack's height. Then r²SCAN+rVV10 relaxed its atoms for up to about eight steps at Γ, and r²SCAN at one other k-point lined up the sheet and the film's middle by the potentials at their atoms. The insulator's edges are medians over 6 cells of the glass alone, which PET-MAD quenched and r²SCAN relaxed. They are from PBE0 with 1/ε∞ of exact exchange, in one snapshot of PET-MAD's zero-point and 300 K vibrations. The sheet is cut from the 2H crystal, as r²SCAN+rVV10 relaxes that. Its edges are the free sheet's in HSE06, each moved as spin–orbit coupling moves r²SCAN's. The code is our DFT code, but for the crystal, the spin–orbit shifts and the glass's ε∞, which are VASP's.", "check_against_measurements": {"summary": "This method failed its check, against 20 barriers for holes by photoemission on MoS₂ and WS₂ of one or more layers. A change of insulator was 1.31 eV off (root mean square), where 0.5 was allowed and predicting no change gives 1.28. The values were 1.0 eV off, and the worst, one each of TiO₂ and ZnO, 2.5 eV. Three changes of channel on silica were 0.95 eV off, against 0.57. Six conduction edges by internal photoemission were from 0.4 eV too low to 1.4 eV too high. These figures are from before hydrogen was tethered to the anions in the melt. The channel's gap, which the barrier for electrons subtracts, is unchecked, as are the density, the permittivity and the bonds.", "properties": {}}, "caveats": ["The barriers rest on the dipoles of the film's faces, which the potential and the assumed amount of hydrogen set, and the standard errors leave that out. The potential feels no long-range field, and nothing keeps a film unpolarised. So a stack's barriers are for the film's middle, between faces whose own can differ by 2 eV. An insulator that is grown on a sheet may meet it quite differently, and its screening of the sheet's gap isn't included.", "A stack has a gap if r²SCAN gives it over 0.3 eV at its one k-point. The others are averaged in, and the mean is unsound if they are the majority.", "By our own rule, a cell is partly crystallised if its cations' strongest Bragg peak is over half a perfect crystal's. Glassy ones have 0.15 to 0.4 of it, and some lie between.", "The hybrid's gaps of these glasses can miss those of real films by about 2 eV either way. Silica's is 9.9 eV against a measured 8.9 (Afanas'ev and Stesmans, 2000).", "The quick quench leaves defects in some films, such as molecules of water, or silicon with under four anions."], "this_stack": {"electron_barrier_ev": 1.593, "hole_barrier_ev": 3.676, "r2scan_gap_at_one_k_point_ev": 1.498}, "mean_of_all_stacks": {"electron_barrier_ev": 1.76, "hole_barrier_ev": 3.509, "percent_with_a_gap": 100.0}, "partly_crystallised": false, "strongest_bragg_peak_of_the_cations": 0.19, "closest_pair_across_without_hydrogen": {"atoms": "Te–O", "angstrom": 2.97}, "hydrogens_on_no_anion": 0, "oxygens_with_two_or_more_hydrogens": 0, "quench_ps": 14.4, "structure_from_learned_potential": {"lattice_angstrom": [[12.271, 0.0, 0.0], [-6.135, 10.627, 0.0], [0.0, 0.0, 26.658]], "sites_fractional": [["Mo", 0.1548, 0.6471, 0.0566], ["Te", 0.8202, 0.3146, 0.988], ["Te", 0.8205, 0.3125, 0.1235], ["Mo", 0.3193, 0.9795, 0.0545], ["Te", 0.9852, 0.6418, 0.9914], ["Te", 0.9868, 0.6467, 0.1239], ["Mo", 0.1531, 0.1473, 0.0538], ["Te", 0.822, 0.8136, 0.9877], ["Te", 0.8191, 0.813, 0.1226], ["Mo", 0.3188, 0.4806, 0.0529], ["Te", 0.9859, 0.1475, 0.9872], ["Te", 0.9877, 0.1473, 0.1222], ["Mo", 0.4856, 0.8142, 0.0546], ["Te", 0.1513, 0.4814, 0.9872], ["Te", 0.155, 0.4803, 0.1224], ["Mo", 0.4872, 0.3162, 0.0534], ["Te", 0.1521, 0.9781, 0.9873], ["Te", 0.154, 0.9818, 0.1218], ["Mo", 0.654, 0.6471, 0.0545], ["Te", 0.3196, 0.3135, 0.9859], ["Te", 0.3192, 0.3153, 0.1199], ["Mo", 0.8205, 0.9801, 0.0549], ["Te", 0.488, 0.6487, 0.9868], ["Te", 0.4844, 0.6454, 0.1206], ["Mo", 0.655, 0.1473, 0.0548], ["Te", 0.3181, 0.8121, 0.9871], ["Te", 0.3208, 0.8153, 0.1233], ["Mo", 0.8179, 0.478, 0.0569], ["Te", 0.487, 0.1467, 0.9872], ["Te", 0.4876, 0.1495, 0.12], ["Mo", 0.9866, 0.813, 0.0558], ["Te", 0.656, 0.4816, 0.9865], ["Te", 0.6505, 0.4803, 0.1227], ["Mo", 0.987, 0.3145, 0.0552], ["Te", 0.6538, 0.9801, 0.9874], ["Te", 0.653, 0.9795, 0.1221], ["O", 0.3955, 0.638, 0.7154], ["Al", 0.7261, 0.703, 0.7699], ["O", 0.2224, 0.2527, 0.3126], ["O", 0.4939, 0.5097, 0.6714], ["Hf", 0.8384, 0.2446, 0.617], ["O", 0.0484, 0.966, 0.4391], ["O", 0.5042, 0.0762, 0.7873], ["Al", 0.5785, 0.5833, 0.3519], ["O", 0.7095, 0.7654, 0.7111], ["Al", 0.3497, 0.9309, 0.2714], ["O", 0.3876, 0.8156, 0.2576], ["Hf", 0.53, 0.1821, 0.6242], ["O", 0.6861, 0.955, 0.4233], ["Hf", 0.0536, 0.7302, 0.7286], ["O", 0.6373, 0.8888, 0.5426], ["Al", 0.8222, 0.0821, 0.3067], ["O", 0.3238, 0.4586, 0.7932], ["Al", 0.21, 0.1177, 0.5773], ["Hf", 0.3328, 0.8149, 0.3802], ["O", 0.645, 0.1568, 0.3967], ["Hf", 0.1172, 0.2574, 0.6449], ["O", 0.2972, 0.1182, 0.3991], ["O", 0.0577, 0.4101, 0.8094], ["Al", 0.4052, 0.6263, 0.7832], ["O", 0.9048, 0.8887, 0.6405], ["Hf", 0.6433, 0.1541, 0.7386], ["O", 0.2798, 0.2425, 0.621], ["Hf", 0.5464, 0.697, 0.6626], ["O", 0.789, 0.6655, 0.8262], ["O", 0.271, 0.4382, 0.6288], ["O", 0.6485, 0.1197, 0.5987], ["O", 0.1833, 0.5911, 0.6493], ["O", 0.1535, 0.3793, 0.7116], ["O", 0.5761, 0.7154, 0.7982], ["O", 0.6688, 0.9569, 0.3019], ["O", 0.3776, 0.3274, 0.2374], ["O", 0.8996, 0.1537, 0.6599], ["O", 0.8395, 0.226, 0.3233], ["Hf", 0.3235, 0.5312, 0.4459], ["O", 0.7057, 0.6937, 0.5291], ["Al", 0.6589, 0.8874, 0.3613], ["O", 0.2493, 0.3409, 0.4473], ["O", 0.1601, 0.9788, 0.6076], ["Hf", 0.8134, 0.4254, 0.7013], ["Al", 0.6624, 0.0387, 0.5478], ["O", 0.1863, 0.8156, 0.2747], ["Al", 0.9562, 0.5855, 0.6031], ["Al", 0.1178, 0.8642, 0.3218], ["O", 0.3846, 0.0719, 0.2396], ["O", 0.5018, 0.3517, 0.8389], ["O", 0.3174, 0.5911, 0.2589], ["Al", 0.0741, 0.2848, 0.428], ["O", 0.6787, 0.8829, 0.639], ["O", 0.8835, 0.7225, 0.7375], ["Hf", 0.6412, 0.6499, 0.4609], ["O", 0.094, 0.579, 0.2292], ["Hf", 0.2943, 0.4127, 0.2687], ["Hf", 0.6509, 0.5014, 0.5644], ["Al", 0.4288, 0.594, 0.5491], ["O", 0.6504, 0.3567, 0.7489], ["O", 0.9908, 0.6882, 0.6567], ["O", 0.7369, 0.5997, 0.3735], ["Hf", 0.6764, 0.4579, 0.8143], ["O", 0.3241, 0.6889, 0.813], ["O", 0.0865, 0.1075, 0.6892], ["O", 0.9509, 0.6985, 0.4351], ["O", 0.6651, 0.3514, 0.5418], ["O", 0.2597, 0.6592, 0.4262], ["O", 0.4825, 0.7954, 0.3566], ["O", 0.5783, 0.0599, 0.5002], ["O", 0.0356, 0.9137, 0.8217], ["O", 0.8544, 0.9868, 0.3595], ["O", 0.0655, 0.1552, 0.3927], ["Al", 0.1215, 0.5595, 0.3835], ["Hf", 0.8265, 0.2987, 0.3858], ["O", 0.1153, 0.9258, 0.7156], ["Hf", 0.7994, 0.977, 0.6966], ["O", 0.497, 0.21, 0.4573], ["O", 0.9672, 0.853, 0.3331], ["O", 0.3954, 0.9835, 0.3332], ["O", 0.15, 0.2249, 0.7913], ["O", 0.6266, 0.4887, 0.4824], ["O", 0.7032, 0.2497, 0.6696], ["O", 0.8925, 0.9729, 0.7577], ["O", 0.8333, 0.1471, 0.5511], ["Al", 0.092, 0.8421, 0.4395], ["O", 0.058, 0.5868, 0.5587], ["O", 0.4898, 0.2562, 0.3291], ["Al", 0.2213, 0.6751, 0.2664], ["O", 0.0372, 0.1713, 0.4804], ["O", 0.4716, 0.5481, 0.3034], ["O", 0.4915, 0.5567, 0.4071], ["O", 0.9895, 0.7571, 0.8999], ["Hf", 0.3432, 0.1941, 0.2853], ["O", 0.4342, 0.9633, 0.4275], ["O", 0.2684, 0.1365, 0.5145], ["O", 0.6739, 0.6743, 0.6181], ["O", 0.2207, 0.9032, 0.4811], ["O", 0.2471, 0.8185, 0.7426], ["O", 0.6817, 0.0196, 0.7278], ["Al", 0.2362, 0.7597, 0.8061], ["O", 0.2949, 0.9117, 0.8325], ["Al", 0.8531, 0.5577, 0.4069], ["O", 0.97, 0.5352, 0.7402], ["O", 0.9561, 0.101, 0.2749], ["Hf", 0.1586, 0.5178, 0.5825], ["O", 0.6139, 0.541, 0.7631], ["O", 0.7522, 0.4008, 0.4289], ["O", 0.6708, 0.7507, 0.3405], ["Al", 0.8208, 0.7742, 0.3647], ["Hf", 0.8967, 0.9979, 0.4392], ["Al", 0.2587, 0.526, 0.682], ["O", 0.8752, 0.9621, 0.5172], ["Hf", 0.0483, 0.0698, 0.326], ["Hf", 0.8228, 0.7004, 0.6614], ["O", 0.8298, 0.6082, 0.5886], ["O", 0.2717, 0.525, 0.5219], ["O", 0.5348, 0.3503, 0.6221], ["Al", 0.9598, 0.1216, 0.5381], ["Al", 0.5663, 0.4389, 0.7094], ["Hf", 0.3434, 0.0111, 0.7527], ["O", 0.8216, 0.2954, 0.7543], ["Al", 0.0704, 0.9691, 0.6571], ["O", 0.1297, 0.3483, 0.2358], ["O", 0.1792, 0.0242, 0.3007], ["O", 0.721, 0.5142, 0.6793], ["O", 0.1445, 0.4352, 0.4002], ["O", 0.4685, 0.4781, 0.5643], ["O", 0.2698, 0.1061, 0.7851], ["O", 0.1661, 0.834, 0.3806], ["Hf", 0.4901, 0.7307, 0.2818], ["O", 0.2099, 0.6561, 0.3336], ["O", 0.4415, 0.6766, 0.6031], ["Al", 0.4067, 0.3977, 0.6231], ["O", 0.487, 0.6512, 0.4877], ["O", 0.8264, 0.4472, 0.8321], ["Al", 0.9544, 0.7428, 0.8368], ["O", 0.0335, 0.3364, 0.5968], ["Hf", 0.0755, 0.0476, 0.7634], ["Al", 0.6002, 0.0281, 0.4389], ["Al", 0.1539, 0.3698, 0.779], ["O", 0.0688, 0.7108, 0.8078], ["O", 0.0705, 0.1381, 0.5818], ["O", 0.8916, 0.432, 0.6318], ["O", 0.6093, 0.7669, 0.2273], ["Hf", 0.7503, 0.8437, 0.5733], ["Hf", 0.3845, 0.0458, 0.5001], ["Hf", 0.2029, 0.1536, 0.4483], ["Hf", 0.4651, 0.1355, 0.3827], ["Al", 0.9303, 0.4233, 0.7941], ["O", 0.4116, 0.0788, 0.5719], ["Hf", 0.3558, 0.3023, 0.7931], ["O", 0.4173, 0.3128, 0.7275], ["O", 0.9115, 0.2415, 0.4289], ["O", 0.4634, 0.0947, 0.6917], ["O", 0.7924, 0.8055, 0.4277], ["O", 0.9559, 0.5023, 0.3799], ["Al", 0.6356, 0.3483, 0.4772], ["H", 0.0837, 0.4959, 0.2263], ["H", 0.6876, 0.8451, 0.2295], ["H", 0.0608, 0.2638, 0.2425], ["H", 0.4218, 0.0953, 0.2062], ["H", 0.5943, 0.7934, 0.814], ["H", 0.113, 0.9432, 0.8405], ["H", 0.3773, 0.9559, 0.8474], ["H", 0.0721, 0.7689, 0.9053]]}, "structure_after_r2scan": {"lattice_angstrom": [[12.271, 0.0, 0.0], [-6.135, 10.627, 0.0], [0.0, 0.0, 26.658]], "sites_fractional": [["Mo", 0.0839, 0.5883, 0.0523], ["Te", 0.7377, 0.2548, 0.9818], ["Te", 0.7377, 0.2526, 0.1227], ["Mo", 0.2247, 0.9087, 0.0513], ["Te", 0.8996, 0.5821, 0.9915], ["Te", 0.9032, 0.5867, 0.1148], ["Mo", 0.0852, 0.0892, 0.0522], ["Te", 0.7395, 0.7542, 0.9815], ["Te", 0.7413, 0.7553, 0.121], ["Mo", 0.2243, 0.4085, 0.0523], ["Te", 0.905, 0.0888, 0.9897], ["Te", 0.9043, 0.0883, 0.1141], ["Mo", 0.4047, 0.7681, 0.0521], ["Te", 0.0715, 0.4224, 0.9821], ["Te", 0.0704, 0.4223, 0.1217], ["Mo", 0.4043, 0.2706, 0.052], ["Te", 0.0721, 0.9244, 0.9819], ["Te", 0.0719, 0.9215, 0.1217], ["Mo", 0.586, 0.5881, 0.0522], ["Te", 0.2374, 0.2557, 0.9819], ["Te", 0.2367, 0.2547, 0.1222], ["Mo", 0.7247, 0.9075, 0.0516], ["Te", 0.4054, 0.5881, 0.99], ["Te", 0.4052, 0.588, 0.1148], ["Mo", 0.5861, 0.0877, 0.0516], ["Te", 0.2379, 0.7546, 0.982], ["Te", 0.2378, 0.7559, 0.1219], ["Mo", 0.721, 0.404, 0.0531], ["Te", 0.4056, 0.0899, 0.9893], ["Te", 0.4053, 0.0893, 0.1117], ["Mo", 0.9062, 0.7678, 0.0513], ["Te", 0.5718, 0.4217, 0.9821], ["Te", 0.5702, 0.4215, 0.1228], ["Mo", 0.9042, 0.2688, 0.0518], ["Te", 0.571, 0.9204, 0.9817], ["Te", 0.5718, 0.9214, 0.1218], ["O", 0.4157, 0.6504, 0.7161], ["Al", 0.7492, 0.7188, 0.77], ["O", 0.2399, 0.2682, 0.3123], ["O", 0.5136, 0.5242, 0.6714], ["Hf", 0.8572, 0.2573, 0.6172], ["O", 0.0652, 0.9823, 0.4406], ["O", 0.5276, 0.0941, 0.787], ["Al", 0.595, 0.5974, 0.3525], ["O", 0.7295, 0.7789, 0.7111], ["Al", 0.3656, 0.9467, 0.2716], ["O", 0.4031, 0.8307, 0.2594], ["Hf", 0.5497, 0.196, 0.6243], ["O", 0.7027, 0.971, 0.4242], ["Hf", 0.0764, 0.7428, 0.7272], ["O", 0.6537, 0.9007, 0.5435], ["Al", 0.8384, 0.0948, 0.3065], ["O", 0.3426, 0.47, 0.7934], ["Al", 0.2284, 0.1307, 0.579], ["Hf", 0.3501, 0.8307, 0.3806], ["O", 0.6618, 0.173, 0.3976], ["Hf", 0.1344, 0.2699, 0.6467], ["O", 0.315, 0.1282, 0.4036], ["O", 0.077, 0.423, 0.8098], ["Al", 0.4259, 0.638, 0.7837], ["O", 0.9247, 0.9039, 0.6416], ["Hf", 0.6649, 0.1685, 0.738], ["O", 0.2964, 0.2555, 0.6229], ["Hf", 0.5662, 0.7114, 0.6632], ["O", 0.811, 0.6797, 0.8254], ["O", 0.289, 0.4513, 0.6302], ["O", 0.6664, 0.1315, 0.5992], ["O", 0.2013, 0.6038, 0.6512], ["O", 0.1716, 0.3913, 0.7128], ["O", 0.5964, 0.7258, 0.7988], ["O", 0.6851, 0.9691, 0.3029], ["O", 0.3934, 0.345, 0.236], ["O", 0.9201, 0.1679, 0.6603], ["O", 0.8575, 0.2388, 0.3251], ["Hf", 0.3418, 0.5466, 0.447], ["O", 0.7231, 0.7081, 0.5293], ["Al", 0.6771, 0.9017, 0.3626], ["O", 0.2678, 0.3564, 0.4481], ["O", 0.1799, 0.9929, 0.6098], ["Hf", 0.8337, 0.44, 0.7001], ["Al", 0.6797, 0.0512, 0.5483], ["O", 0.203, 0.8318, 0.2768], ["Al", 0.9749, 0.5993, 0.6017], ["Al", 0.135, 0.8812, 0.3232], ["O", 0.4017, 0.0871, 0.2391], ["O", 0.5217, 0.3654, 0.837], ["O", 0.3309, 0.6062, 0.262], ["Al", 0.092, 0.2996, 0.4296], ["O", 0.7002, 0.8982, 0.6396], ["O", 0.9047, 0.7344, 0.7361], ["Hf", 0.6597, 0.663, 0.4612], ["O", 0.1033, 0.5928, 0.2339], ["Hf", 0.3102, 0.4289, 0.2682], ["Hf", 0.6691, 0.5168, 0.5659], ["Al", 0.448, 0.6089, 0.5498], ["O", 0.6707, 0.3709, 0.7469], ["O", 0.0103, 0.7, 0.6557], ["O", 0.7535, 0.6127, 0.376], ["Hf", 0.6963, 0.4728, 0.8129], ["O", 0.3438, 0.7008, 0.8121], ["O", 0.1017, 0.1193, 0.6918], ["O", 0.9673, 0.7137, 0.4362], ["O", 0.6826, 0.3647, 0.544], ["O", 0.2786, 0.6759, 0.4276], ["O", 0.5001, 0.8105, 0.3583], ["O", 0.5958, 0.0741, 0.5012], ["O", 0.0554, 0.9205, 0.8257], ["O", 0.8723, 0.0046, 0.3606], ["O", 0.085, 0.1718, 0.3937], ["Al", 0.1395, 0.5755, 0.3855], ["Hf", 0.8447, 0.312, 0.3871], ["O", 0.1324, 0.9377, 0.717], ["Hf", 0.8228, 0.9901, 0.6971], ["O", 0.5157, 0.2254, 0.4587], ["O", 0.9847, 0.8693, 0.335], ["O", 0.4132, 0.9995, 0.3337], ["O", 0.1662, 0.2346, 0.792], ["O", 0.6445, 0.5022, 0.4843], ["O", 0.7241, 0.2642, 0.669], ["O", 0.9099, 0.9797, 0.7597], ["O", 0.8511, 0.1595, 0.5518], ["Al", 0.1089, 0.8584, 0.4408], ["O", 0.0782, 0.5985, 0.5584], ["O", 0.4999, 0.2701, 0.3299], ["Al", 0.2359, 0.6895, 0.2681], ["O", 0.0565, 0.1878, 0.4822], ["O", 0.4876, 0.5629, 0.3047], ["O", 0.5084, 0.5706, 0.408], ["O", 0.0087, 0.7346, 0.8994], ["Hf", 0.3601, 0.2105, 0.2826], ["O", 0.4504, 0.9784, 0.4283], ["O", 0.2857, 0.1519, 0.5162], ["O", 0.6936, 0.6887, 0.6183], ["O", 0.2367, 0.9178, 0.4828], ["O", 0.27, 0.8334, 0.7416], ["O", 0.7053, 0.035, 0.7273], ["Al", 0.2576, 0.7732, 0.8055], ["O", 0.3171, 0.926, 0.831], ["Al", 0.8705, 0.571, 0.4089], ["O", 0.9922, 0.5474, 0.7383], ["O", 0.9734, 0.1152, 0.275], ["Hf", 0.1793, 0.5319, 0.5842], ["O", 0.6394, 0.557, 0.761], ["O", 0.771, 0.415, 0.4314], ["O", 0.6897, 0.765, 0.3422], ["Al", 0.8391, 0.7877, 0.3666], ["Hf", 0.9141, 0.0158, 0.4396], ["Al", 0.2772, 0.5387, 0.6836], ["O", 0.8928, 0.9776, 0.5179], ["Hf", 0.0676, 0.0886, 0.3262], ["Hf", 0.8437, 0.7141, 0.6612], ["O", 0.8507, 0.6254, 0.5872], ["O", 0.2908, 0.5394, 0.5229], ["O", 0.5509, 0.363, 0.6237], ["Al", 0.9793, 0.1363, 0.5395], ["Al", 0.5864, 0.4514, 0.7083], ["Hf", 0.3661, 0.0257, 0.7532], ["O", 0.8427, 0.31, 0.7531], ["Al", 0.0897, 0.9841, 0.6591], ["O", 0.1437, 0.364, 0.238], ["O", 0.198, 0.0413, 0.3023], ["O", 0.7407, 0.5273, 0.6769], ["O", 0.1606, 0.4506, 0.403], ["O", 0.4862, 0.4922, 0.5655], ["O", 0.2894, 0.1184, 0.785], ["O", 0.1839, 0.8517, 0.3822], ["Hf", 0.5056, 0.7467, 0.2828], ["O", 0.2258, 0.6719, 0.3357], ["O", 0.4597, 0.6902, 0.604], ["Al", 0.4237, 0.4109, 0.6242], ["O", 0.5061, 0.664, 0.4886], ["O", 0.8485, 0.4651, 0.8291], ["Al", 0.9756, 0.7479, 0.8378], ["O", 0.0529, 0.3494, 0.5972], ["Hf", 0.0932, 0.0558, 0.7662], ["Al", 0.6164, 0.0437, 0.4396], ["Al", 0.1727, 0.3807, 0.7802], ["O", 0.0902, 0.7213, 0.8054], ["O", 0.0872, 0.1487, 0.5836], ["O", 0.91, 0.4457, 0.6302], ["O", 0.6129, 0.7704, 0.2262], ["Hf", 0.7693, 0.858, 0.5735], ["Hf", 0.4013, 0.0609, 0.5006], ["Hf", 0.2201, 0.1688, 0.4502], ["Hf", 0.4813, 0.1511, 0.3829], ["Al", 0.9517, 0.438, 0.7927], ["O", 0.4297, 0.0939, 0.5725], ["Hf", 0.3737, 0.3135, 0.7931], ["O", 0.437, 0.327, 0.7277], ["O", 0.927, 0.2506, 0.4298], ["O", 0.4843, 0.1079, 0.6915], ["O", 0.8095, 0.8225, 0.4289], ["O", 0.9731, 0.5157, 0.382], ["Al", 0.6537, 0.362, 0.4792], ["H", 0.0931, 0.5104, 0.2282], ["H", 0.6978, 0.8358, 0.2199], ["H", 0.075, 0.2778, 0.2407], ["H", 0.4107, 0.0931, 0.2022], ["H", 0.6148, 0.7977, 0.8194], ["H", 0.1338, 0.9493, 0.8439], ["H", 0.391, 0.9675, 0.8518], ["H", 0.0453, 0.6815, 0.9027]]}, "definitions": "The barrier for holes is the channel's valence edge less the insulator's, and that for electrons is the insulator's conduction edge less the channel's. By our own rule, the glass's valence edge passes over one filled level for every 20 anions, which in oxides usually puts it 0.2 to 0.7 eV under the highest, and with nitrogen can put it further. Its conduction edge passes over up to as many empty levels that are spread over fewer than ten atoms.", "run_times": ["r²SCAN and HSE06 on the channel in our DFT code, 2 runs (3 to 12 atoms): 17 to 235 s each on 16 vCPUs (AMD EPYC, Intel Xeon).", "melt, quench and vibrations of the glass with PET-MAD, 6 runs (110 atoms): 1,183 to 3,055 s each on 4 vCPUs (AMD EPYC, Intel Xeon).", "r²SCAN relaxation of the glass in our DFT code, 6 runs (110 atoms): 103 to 421 s each on 16 vCPUs (AMD EPYC, Intel Xeon).", "levels of the glass in our DFT code, once with HSE06 and twice with dielectric-dependent PBE0, 6 runs (110 atoms): 289 to 497 s each on 16 vCPUs (AMD EPYC).", "melt and quench of the film with PET-MAD, 16 runs (166 atoms): 999 to 2,696 s each on 4 vCPUs (AMD EPYC, Intel Xeon).", "relaxation of the sheet on the film with PET-MAD and D3, 16 runs (202 atoms): 389 to 1,817 s each on 4 vCPUs (AMD EPYC, Intel Xeon).", "r²SCAN+rVV10 relaxation of the stack in our DFT code, 16 runs (202 atoms): 135 to 577 s each on 16 vCPUs (AMD EPYC, Intel Xeon)."]}